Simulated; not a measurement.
{"formula": "Mg(SCN)2·4H2O", "space_group": "P2_1/c", "property": "Bader charges", "method": {"name": "r²SCAN+rVV10, with Bader's analysis of the density", "program": "our DFT code", "known_error": "In our tests on over 100 crystals, our DFT code's and VASP's mean charges of an element differed by 0.01 e in the median, and by about 0.3 e at most, in perchlorates, where our DFT code's match a calculation with all the electrons."}, "notes": ["A Bader charge is not an oxidation state: in a salt it's usually smaller, and in an alloy it also counts how the atoms share the space.", "Our own script averages the atoms' charges, and gives any maximum of the density on a bond between two like atoms of a non-metal or metalloid to those atoms.", "The remaining notes are on the crystal's structure and ground state.", "In a crystal of molecules, the gap in r²SCAN+rVV10 was typically 35 to 45% narrower than by G₀W₀ in our tests."], "values": {"mean_charges_e": {"N": -1.48, "H": 0.61, "Mg": 1.78, "C": 0.59, "O": -1.28, "S": 0.11}, "mean_basin_volumes_Å3": {"N": 20.3, "H": 2.2, "Mg": 4.6, "C": 11.7, "O": 18.6, "S": 31.0}}, "structure": {"cell": {"a": 7.683, "b": 9.063, "c": 7.031, "beta": 112.07}, "sites": [["N", "4e", 0.1866, 0.176, 0.1071], ["H", "4e", 0.1168, 0.693, 0.825], ["H", "4e", 0.2058, 0.5385, 0.896], ["H", "4e", 0.243, 0.5611, 0.3266], ["H", "4e", 0.3198, 0.6273, 0.5429], ["Mg", "2a", 0, 0, 0], ["C", "4e", 0.2829, 0.2197, 0.6434], ["O", "4e", 0.1017, 0.5883, 0.7902], ["O", "4e", 0.2032, 0.619, 0.4213], ["S", "4e", 0.4169, 0.0736, 0.6876]], "relaxed_in": "r²SCAN+rVV10", "starting_structure": "a measured one from the Crystallography Open Database"}, "ground_state": {"method": "r²SCAN+rVV10", "program": "our DFT code", "energy_above_hull_meV_per_atom": 115, "magnetic_order": "none"}, "notes_on_the_results": {"notes": ["The remaining notes are on the crystal's structure and ground state.", "Its volume ends 7% smaller and its cell's c ends 6% shorter than in the measured structure from which it began. The calculation leaves out thermal and zero-point expansion."]}, "run_times": {"this_property": ["Our DFT code, r²SCAN+rVV10 single point with Bader charges (38 atoms, 90 k-points): 20 s on 16 vCPUs (AMD EPYC)."]}}